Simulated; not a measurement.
{"formula": "Fe(HF2)F2", "space_group": "C2/c", "property": "relaxed structure and formation energy", "method": {"name": "r²SCAN+U+rVV10 (U = 2.5 eV on Fe)", "program": "dft", "known_error": "On oxides and halides with a U in our tests, it missed measured formation enthalpies by 0.03 eV per atom and volumes by 2% on average; but in 131 F-rich crystals, r²SCAN+rVV10, mostly without a U, made every volume smaller than the measured one, by 6% on average. Its competing phases and elements may have used any of our builds. Put on one zero, their energies agreed within 0.13 meV per atom in nine of ten, but about one magnetic run in fifty ended in another state."}, "notes": ["A learned potential took the relaxation's first steps, and DFT finished it. No distortion of lower symmetry was looked for, except any that an order of spins or orbitals brings, so the crystal may be unstable against one.", "The hull is built from a list of measured and predicted phases of these elements, in the same method. Most of those were relaxed by a learned potential and then loosely by DFT, which in a few left the potential's cell as it was.", "The energies of the metals with a U, and of O₂, F₂ and Cl₂, each have a shift that is fitted to measured formation enthalpies.", "In our tests on fluorides of Cr and Co, the method favoured the metal's higher valence by about 0.2 eV per metal atom, which bears on the energy above the hull.", "A label such as F1 counts that element's sites, in the structure's order.", "The formation energy is relative to Fe's fitted energy, H₂ molecules and F₂'s fitted energy.", "Our list of phases has no other structure of this formula, so none was compared.", "Its gap is called direct or indirect in the zone of the magnetic cell, which is twice as large as the crystal's primitive cell and folds its bands.", "In our tests on five chlorides and bromides, the gap in r²SCAN with a U was up to 1.5 eV too narrow. We have tested no fluoride, whose gap may be several eV too narrow.", "r²SCAN+U+rVV10 can choose the wrong magnetic order, or give one to a crystal that really has none."], "caution": "Some of these results are doubtful; see the notes after them.", "structure": {"cell": {"a": 5.161, "b": 11.52, "c": 5.044, "beta": 122.14}, "sites": [["Fe", "4e", 0, 0.0754, 0.25], ["H", "4e", 0, 0.6811, 0.25], ["F", "8f", 0.2239, 0.0527, 0.699], ["F", "8f", 0.2134, 0.3141, 0.7363]], "relaxed_in": "r²SCAN+U+rVV10 (U = 2.5 eV on Fe)", "before_relaxation": {"source": "a calculated one from the Alexandria database", "space_group": "C2/c", "cell": {"a": 4.962, "b": 12.947, "c": 5.305, "beta": 103.99}, "sites": [["Fe", "4e", 0, 0.062, 0.25], ["H", "4e", 0, 0.666, 0.25], ["F", "8f", 0.2096, 0.047, 0.6143], ["F", "8f", 0.2385, 0.3327, 0.8011]]}}, "values": {"formation_energy_eV_per_atom": -2.236, "energy_above_hull_meV_per_atom": 76, "band_gap_eV": 3.82, "gap_is_direct": false, "least_direct_gap_eV": 3.85, "density_g_per_cm3": 3.47, "volume_Å3_per_atom": 10.58, "magnetic_order": "antiferromagnetic", "kind_of_order_is_decided_in_this_method": true, "net_moment_μB_per_formula_unit": 0.0, "dimensions_of_bonding": 2, "is_polar": false, "nearest_neighbours_Å": {"H–F": 1.14, "Fe–F": 1.92}, "neighbours": {"Fe": "6 F (2 at 1.92, 2 at 1.94 and 2 at 1.97 Å) [FeF₆ octahedron, angles 77 to 97°]", "H": "2 F at 1.14 Å (174° apart)", "F1": "2 Fe at 1.94 and 1.97 Å (103° apart)", "F2": "1 H at 1.14 Å and 1 Fe at 1.92 Å"}, "shortest_distances_of_other_pairs_Å": {"Fe–Fe": 3.06}, "lowest_mixture_of_other_formulas": [{"formula": "FeF3", "space_group": "R-3c", "share_of_atoms": 0.667, "formation_energy_eV_per_atom": -2.635, "structure_is_from": "the Materials Project"}, {"formula": "HF", "space_group": "Cmc2_1", "share_of_atoms": 0.333, "formation_energy_eV_per_atom": -1.664, "structure_is_from": "our own calculations"}], "energy_above_that_mixture_meV_per_atom": 76}, "notes_on_the_results": {"notes": ["The crystal's relaxation moved far from the starting structure.", "Through its 6 F, Fe shares edges with 2 Fe.", "The strongest bonds, judged by their lengths, form layers, and the shortest contact between those is H–F at 2.68 Å. Between atoms other than H it is F–F at 2.88 Å.", "Occupations of the d shells' natural orbitals, out of 1 for each spin, with U = 2.5 eV on Fe: Fe, majority 0.99 × 5 and minority 0.21, 0.19, 0.08 × 3."]}, "run_times": {"relaxation_and_ground_state": ["The learned potential PET-OMat, first guess at the structure, which DFT may not use (12 atoms): 10 s on 4 vCPUs (Intel Xeon).", "r²SCAN+U+rVV10 single point, 9 runs: from 4 s (12 atoms, 48 k-points, light settings) to 13 s (12 atoms, 80 k-points, spin-polarised) on 4 vCPUs, summing to 65 s.", "r²SCAN+U+rVV10 single point, 13 runs (spin-polarised, light settings): from 4 s (24 atoms, 24 k-points) to 12 s (24 atoms, 60 k-points) on 16 vCPUs, summing to 88 s.", "r²SCAN+U+rVV10 relaxation, 6 runs (spin-polarised): from 4 s (12 atoms, 80 k-points, 2 steps) to 42 s (24 atoms, 192 k-points, 2 steps) on 16 vCPUs, summing to 1.7 min.", "r²SCAN+U+rVV10 single point with band energies, 2 runs (24 atoms, 192 k-points, spin-polarised): 39 s (bands at 37 k-points) and 60 s (bands at 154 k-points) on 16 vCPUs (Intel Xeon).", "Together these used 82 vCPU-minutes."]}}